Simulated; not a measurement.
{"formula": "Ca2Ga3Ge", "space_group": "Pmm2", "property": "electric field gradients and quadrupole couplings", "method": {"name": "r²SCAN", "program": "dft", "known_error": "In our tests on 74 crystals, 83 quadrupole couplings of various elements lay typically 10% from the measured ones, and within 25% four times in five, though small ones can be far off."}, "notes": ["The gradients are for atoms at rest. Vzz is the tensor's principal value of largest size. A coupling is the size of eQVzz/h, for the isotope's tabulated quadrupole moment Q (Stone, IAEA, INDC(NDS)-0833, 2021). A site's number counts its element's sites in the structure's order."], "caution": "Some of these results are doubtful; see the notes after them.", "values": {"sites": {"Ca1": {"Vzz_1e21_V_per_m2": 0.51, "asymmetry": 0.94, "isotope": "43Ca", "quadrupole_coupling_size_MHz": 0.499, "highest_NQR_line_MHz": 0.097}, "Ca2": {"Vzz_1e21_V_per_m2": 0.6, "asymmetry": 0.8, "isotope": "43Ca", "quadrupole_coupling_size_MHz": 0.592, "highest_NQR_line_MHz": 0.118}, "Ga1": {"Vzz_1e21_V_per_m2": -3.31, "asymmetry": 0.07, "Vzz_axis": "along c (towards a neighbouring Ga)", "isotope": "69Ga", "quadrupole_coupling_size_MHz": 13.7, "highest_NQR_line_MHz": 6.85}, "Ga2": {"Vzz_1e21_V_per_m2": 4.35, "asymmetry": 0.51, "Vzz_axis": "along b", "isotope": "69Ga", "quadrupole_coupling_size_MHz": 18.0, "highest_NQR_line_MHz": 9.37}, "Ga3": {"Vzz_1e21_V_per_m2": -5.24, "asymmetry": 0.7, "Vzz_axis": "along a", "isotope": "69Ga", "quadrupole_coupling_size_MHz": 21.7, "highest_NQR_line_MHz": 11.7}, "Ge": {"Vzz_1e21_V_per_m2": 2.65, "asymmetry": 0.84, "isotope": "73Ge", "quadrupole_coupling_size_MHz": 12.6, "highest_NQR_line_MHz": 1.97}}}, "structure": {"cell": {"a": 4.206, "b": 4.438, "c": 7.265}, "sites": [["Ca", "1a", 0, 0, 0], ["Ca", "1c", 0.5, 0, 0.4953], ["Ga", "1b", 0, 0.5, 0.3366], ["Ga", "1b", 0, 0.5, 0.668], ["Ga", "1d", 0.5, 0.5, 0.8262], ["Ge", "1d", 0.5, 0.5, 0.1613]], "relaxed_in": "r²SCAN", "starting_structure": "a calculated one from the Alexandria database"}, "ground_state": {"method": "r²SCAN", "program": "dft", "energy_above_hull_meV_per_atom": 3, "magnetic_order": "none"}, "notes_on_the_results": {"notes": ["By Löwdin's projections, Ga1's p orbital along the axis of Vzz holds 0.79 electrons, and the two across it 0.81 each on average; Ga2's p orbital along the axis of Vzz holds 0.88 electrons, and the two across it 0.81 each on average; Ga3's p orbital along the axis of Vzz holds 0.83 electrons, and the two across it 0.81 each on average. These counts move charge from anions to cations, so they compare only between sites with like neighbours, and to about 0.03 electron. In our tests an imbalance of under 0.2 electron followed the gradient poorly.", "At Ca1, Ca2 and Ge, a coarser mesh of k-points may change the gradient by up to a quarter, or by 0.04 × 10²¹ V/m² where it is small.", "Where the asymmetry is near 1, Vzz's sign and axis say little."]}, "run_times": {"this_property": ["r²SCAN single point with electric field gradients (6 atoms, 2,912 k-points): 27 s on 16 vCPUs (AMD EPYC).", "r²SCAN single point with electric field gradients (6 atoms, 1,320 k-points): 55 s on 4 vCPUs (AMD EPYC).", "r²SCAN single point (6 atoms, 640 k-points): 29 s on 4 vCPUs (AMD EPYC).", "Together these used 13 vCPU-minutes."]}}